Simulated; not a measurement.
{"formula": "VAl8", "space_group": "I4/mmm", "property": "relaxed structure and formation energy", "method": {"name": "r²SCAN", "program": "dft", "known_error": "On magnetic metals in our tests, it missed measured formation enthalpies by 0.08 eV per atom and volumes by 2% on average. Its competing phases and elements may have used any of our builds. Put on one zero, their energies agreed within 0.13 meV per atom in nine of ten, but about one magnetic run in fifty ended in another state."}, "notes": ["A learned potential took the relaxation's first steps, and DFT finished it. No distortion of lower symmetry was looked for, except any that an order of spins or orbitals brings, so the crystal may be unstable against one.", "The hull is built from a list of measured and predicted phases of these elements, in the same method. Most of those were relaxed by a learned potential and then loosely by DFT, which in a few left the potential's cell as it was.", "In our tests the cohesive energies of 22 transition metals missed by 0.4 eV per atom on average, and a compound carries its elements' errors in proportion.", "The states at the Fermi level are averaged over about 0.1 eV.", "A label such as Al1 counts that element's sites, in the structure's order.", "The formation energy is relative to bcc V and fcc Al.", "Our list of phases has no other structure of this formula, so none was compared.", "r²SCAN can give a metal moments that are too large, or that the real one lacks, and can choose the wrong order."], "caution": "Some of these results are doubtful; see the notes after them.", "values": {"formation_energy_eV_per_atom": -0.059, "energy_above_hull_meV_per_atom": 91, "cohesive_energy_eV_per_atom": 3.77, "band_gap_eV": 0.0, "states_at_fermi_level_per_eV_per_atom": 0.49, "unenhanced_sommerfeld_coefficient_mJ_per_K2_per_mol_of_atoms": 1.15, "density_g_per_cm3": 3.14, "volume_Å3_per_atom": 15.67, "magnetic_order": "antiferromagnetic", "kind_of_order_is_decided_in_this_method": true, "net_moment_μB_per_formula_unit": 0.0, "dimensions_of_bonding": 3, "is_polar": false, "nearest_neighbours_Å": {"V–Al": 2.75, "Al–Al": 2.76}, "neighbours": {"V": "12 Al (8 at 2.75 and 4 at 2.81 Å) [cuboctahedron]", "Al1": "2 V at 2.75 Å and 10 Al at 2.76 to 2.90 Å [cuboctahedron]", "Al2": "11 Al at 2.76 to 2.96 Å and 1 V at 2.81 Å [cuboctahedron]"}, "shortest_distances_of_other_pairs_Å": {"V–V": 3.84}, "lowest_mixture_of_other_formulas": [{"formula": "Al", "share_of_atoms": 0.556}, {"formula": "VAl3", "space_group": "I4/mmm", "share_of_atoms": 0.444, "formation_energy_eV_per_atom": -0.336, "structure_is_from": "the Materials Project"}], "energy_above_that_mixture_meV_per_atom": 91}, "structure": {"cell": {"a": 8.575, "c": 3.837}, "sites": [["V", "2a", 0, 0, 0], ["Al", "8h", 0.3381, 0.3381, 0], ["Al", "8i", 0.3275, 0, 0]], "relaxed_in": "r²SCAN", "before_relaxation": {"source": "a calculated one from the Open Quantum Materials Database", "space_group": "I4/mmm", "cell": {"a": 8.638, "c": 3.841}, "sites": [["V", "2a", 0, 0, 0], ["Al", "8h", 0.3395, 0.3395, 0], ["Al", "8i", 0.3263, 0, 0]]}}, "notes_on_the_results": {"notes": ["In its magnetic order, a distortion strains the crystal by up to 1.5% and shifts atoms by up to 0.03 Å, which is averaged out in the structure that is given."]}, "run_times": {"relaxation_and_ground_state": ["The learned potential PET-OMat, first guess at the structure, which DFT may not use (9 atoms): 9 s on 4 vCPUs (AMD EPYC).", "r²SCAN single point, 6 runs: from 3 s (9 atoms, 81 k-points, spin-polarised) to 16 s (9 atoms, 648 k-points, spin-polarised) on 4 vCPUs (Intel Xeon), summing to 55 s.", "r²SCAN single point, 3 runs (18 atoms, spin-polarised, light settings): from 7 s (160 k-points) to 9 s (180 k-points) on 16 vCPUs (AMD EPYC), summing to 24 s.", "r²SCAN single point (18 atoms, 324 k-points, spin-polarised): 3 s on one H100 GPU.", "r²SCAN relaxation, 3 runs (spin-polarised): from 6 s (9 atoms, 320 k-points, 5 steps) to 24 s (18 atoms, 144 k-points, 7 steps) on 16 vCPUs, summing to 43 s.", "r²SCAN single point with band energies (18 atoms, 324 k-points, bands at 222 k-points, spin-polarised): 4 s on one H100 GPU.", "Together these used 22 vCPU-minutes and 7 s of an H100."]}}